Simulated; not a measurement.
{"formula": "Zn3Sn", "space_group": "P-1", "property": "orbital make-up of the electronic states", "method": {"name": "r²SCAN, with Löwdin's projections of the states", "program": "our DFT code", "known_error": "In our tests on 61 crystals, our DFT code and VASP agreed within 0.05 eV on a centre and 1 point on a share nine times in ten, but another choice of orbitals often changes a share by 10 to 60% of itself, and typically moves a centre by 0.1 eV, or by 0.3 for an early metal's d and 0.7 for a metal's p."}, "notes": ["Our DFT code projects the states on free atoms' orbitals, made orthogonal by Löwdin's method, and our own script averages over energy, so counts and shares are approximate.", "A shell's centre is the mean energy of the middle 80% of its filled states, over all its element's atoms, and its marks are the means around their 10% and 90% points. Its count includes its share of the bonds, so a formally empty shell has one too.", "In our tests against measurement (in arXiv:1505.05245 and arXiv:2007.11150), r²SCAN put the d states of Zn and Cd 1.6 to 3.2 eV too high.", "Energies are from the Fermi level, and states are counted down to −17 eV. A shell may have gaps between its marks, so its centre is a mean and needn't be a level. Weight in a distant band can pull a mark far out, and the centre too.", "Densities of states are of both spins, and are converged to about 5%, except beside narrow peaks and in dips. Those at the Fermi level are averaged over about 0.1 eV, so beside a steep edge they take in its tail.", "These states are calculated without spin–orbit coupling, which would split Sn 5p.", "The remaining notes are on the crystal's structure and ground state.", "r²SCAN puts grey tin, the reference for Sn, about 0.1 eV per atom too far below white tin, the metal (against the real difference in Mehl et al., arXiv:2010.07168). So a metal's formation energy can be about 0.1 eV too high for each Sn atom, as our fit to measured intermetallics also finds, with a wide scatter. That changes its energy above the hull only where elemental Sn is a competing phase."], "caution": "Some of these results are doubtful; see the notes after them.", "structure": {"cell": {"a": 4.47, "b": 6.148, "c": 6.324, "alpha": 114.44, "beta": 108.42, "gamma": 93.45}, "sites": [["Zn", "2i", 0.2503, 0.36, 0.3046], ["Zn", "2i", 0.2242, 0.8281, 0.6392], ["Zn", "2i", 0.2883, 0.4345, 0.7714], ["Sn", "2i", 0.212, 0.8438, 0.1807]], "relaxed_in": "r²SCAN", "starting_structure": "a calculated one from the Materials Project"}, "values": {"filled_shells": {"Zn 3d": {"electrons_per_atom": 10.0, "centre_eV": -7.85, "lower_mark_eV": -8.4, "upper_mark_eV": -7.4}, "Sn 5s": {"electrons_per_atom": 1.8, "centre_eV": -7.4, "lower_mark_eV": -10.1, "upper_mark_eV": -2.8}, "Sn 5p": {"electrons_per_atom": 3.6, "centre_eV": -3.25, "lower_mark_eV": -7.5, "upper_mark_eV": -0.7}}, "states_at_the_fermi_level_per_eV_per_atom": 0.25, "mean_states_per_eV_per_atom_in_ranges_from_the_fermi_level": {"−1.5 to 0 eV": 0.31, "−0.3 to 0 eV": 0.25, "0 to 0.3 eV": 0.27, "0 to 1.5 eV": 0.32}, "shares_at_the_fermi_level_percent": {"Sn 5p": 37, "Sn 5s": 4, "Zn 3d": 2, "the rest": 57}, "states_at_the_fermi_level_per_eV_per_atom_of_its_element": {"Zn 3d": 0.007, "Sn 5s": 0.043, "Sn 5p": 0.38}}, "ground_state": {"method": "r²SCAN", "program": "our DFT code", "energy_above_hull_meV_per_atom": 120, "magnetic_order": "none"}, "notes_on_the_results": {"notes": ["Within 1.5 eV of the Fermi level the density of states, per eV and atom and averaged over about 0.1 eV, is highest (0.37) at the lower end of that range. Within 1.5 eV of the Fermi level it is lowest (0.25) at −0.05 eV.", "The rest of the states lies in shells that aren't named, such as most elements' outer s, or in no orbital, as between the atoms. At the Fermi level it is so large that the named shells are a poor description. Most metals' empty p shells aren't projected on, so their neighbours' counts and shares take in part of that weight.", "The remaining notes are on the crystal's structure and ground state.", "The crystal's relaxation moved far from the starting structure.", "Started from a learned potential's guess instead, DFT relaxes the crystal into another form, with space group P-1 and 18.98 Å³ per atom, which is 31 meV per atom lower.", "Another structure of this formula, one from the Materials Project in space group P-1 too but with its atoms arranged differently, lies 41 meV per atom below the crystal."]}, "run_times": {"this_property": ["Our DFT code, r²SCAN single point with density of states (8 atoms, 441 k-points, 2,304-point k-mesh for the density of states): 51 s on 16 vCPUs (Intel Xeon)."]}}